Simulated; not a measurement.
{"material": "amorphous Si₄O₅N₂", "defect": "Si in place of O", "method": "These results are calculated by density functional theory, in the hybrid HSE06 unless a key names another functional. The film is modelled by 6 periodic cells, with no surface, which were chosen from 32 for a low energy, a wide gap and few dangling bonds. First learned NEP potentials quenched them from the melt at about 4 K/ps and a chosen density, with springs against gas molecules, and the learned PET-MAD-S 1.6 annealed those. r²SCAN then aged each by keeping whichever of over 100 local disturbances lowered it, and r²SCAN+rVV10 relaxed it to zero stress. Plain r²SCAN then relaxed its atoms once more. Each site is a random O atom of a cell. The film only relaxes about the defect, and isn't melted or annealed with it, so an impurity that was there during growth may be bonded otherwise. Our plane-wave PAW DFT code relaxed each charge at fixed volume and spin, first in r²SCAN (500 eV) from distorted starts and from the neighbouring charges' structures, and then in HSE06 (450 eV) from the best of those, at the k-point (¼, ¼, ¼), with Γ too for the band edges. Spin–orbit coupling and zero-point motion are left out. Charged cells have Kumagai and Oba's correction, and vertical levels that of Gake et al., both in our own code, with the film's dielectric constants from perturbation theory in r²SCAN, at Γ in one to three of its cells.", "known_error": "In our tests, mostly on vacancies, H and main-group guests in oxides and nitrides, a site's thermodynamic level in HSE06 moved by 0.05 eV in VASP at the same structures (root mean square), by 0.2 in a cell four times as large, and by 0.2 with 60% more starts, which moved a mean of six sites by 0.1. Most hardly moved, and a few by 1 eV or more. Those starts moved HSE06's vertical levels by 0.4 eV, and formation energies in both HSE06 and r²SCAN by 0.2, apart from two sites in Si₃N₄. Where we compared them, HSE06's gaps of such cells lay from about 1.5 eV under measured ones (SiO₂ and AlN) to about 1 over (Nb₂O₅), so whether a level near an edge is in a real film's gap isn't settled.", "check_against_measurements": "We found no measured level of an identified defect in an amorphous nitride. In HSE06, eleven vertical levels in amorphous oxides were 0.9 eV from measured absorption, photoemission and detrapping energies (root mean square), which misses our bar of 0.6, though an absorption also has the attraction that these leave out. The error in a change was 1.2 eV, against 2.1 for predicting none. HSE06's thermodynamic levels in two silicate glasses failed against redox potentials in melts: under 80% of pairs were in order, and changes were worse than predicting none. A melt compensates each charge and these cells don't, and the errors follow the defect's charge, by about 1 eV for each unit.", "warnings": ["Some of these results are doubtful; see the notes after them."], "definitions": "A level is the Fermi level at which two relaxed charges are equal in energy, whatever barrier lies between them. A vertical level keeps the atoms of its first charge, and has no attraction between electron and hole. Each method's edges are its own highest filled and lowest empty levels of the same cell with nothing added. They can be tail states, and they and the film's own traps can lie on the miscoordinated atoms that a fast quench leaves. U is the level at which a charge gains an electron less that at which it loses one. It is given only at sites where every carrier is on or beside the defect, so its mean needn't be the difference of the mean levels. A carrier counts as spread if under about half of it lies in a sphere of 15 atoms' volume. So small a cell can't hold a shallow, hydrogen-like state. A state with no unpaired electron is spin-restricted. Each method has its own state of each charge, which is the lowest that it found, except that one with a spread carrier has to be 0.7 eV lower to count, and one with a carrier trapped elsewhere 0.5 eV. Charges that weren't tried can be lower, as the film itself can trap further carriers. A bond is any contact within 0.45 Å of the covalent radii's sum that no third atom bridges at over 80°. Formation energies have the Fermi level at the method's own valence edge, and exchange atoms with Si and O₂ molecules. They leave out what the glass itself gained, where undoing the defect shows a gain. An atom's spin or share is that in its Voronoi cell.", "charges_tried": ["+2", "+1", "0", "−1", "−2"], "site": "1 of 6", "place_angstrom": [9.87, 8.58, 9.67], "bonds_of_the_O_that_was_there_in_r2scan": "Si at 1.63, Si at 1.65 Å", "the_host_cells_atoms_by_number_of_bonds_in_r2scan": {"N": {"3": 20}, "O": {"2": 50}, "Si": {"4": 40}}, "structure_before_relaxing_made_from_the_r2scan_host": {"lattice_angstrom": [[11.574, -0.04, 0.203], [-0.044, 11.236, -0.075], [0.204, -0.074, 11.599]], "positions_angstrom": {"N1": [2.67, 6.9, 1.96], "N2": [1.54, 3.91, 9.04], "N3": [3.67, 4.65, 10.01], "N4": [10.98, 0.37, 2.3], "N5": [0.62, 5.3, 3.11], "N6": [0.27, 7.25, 7.81], "N7": [1.15, 5.14, 0.28], "N8": [6.5, 8.74, 4.16], "N9": [10.29, 5.96, 1.54], "N10": [2.75, 3.07, 4.61], "N11": [1.92, 1.65, 2.44], "N12": [7.87, 10.14, 11.27], "N13": [1.7, 2.28, 6.72], "N14": [1.36, 7.11, 5.52], "N15": [8.42, 1.54, 7.54], "N16": [3.26, 4.47, 2.18], "N17": [1.49, 9.8, 2.0], "N18": [11.43, 2.34, 4.51], "N19": [8.1, 7.32, 2.9], "N20": [2.43, 0.16, 0.03], "O21": [5.03, 6.6, 9.18], "O22": [5.14, 10.23, 11.0], "O23": [9.09, 9.21, 4.62], "O24": [10.49, 8.68, 2.41], "O25": [7.11, 7.86, 7.9], "O26": [2.79, 9.64, 9.6], "O27": [0.71, 4.52, 5.67], "O28": [4.56, 1.7, 6.12], "O29": [4.95, 10.43, 5.58], "O30": [8.1, 6.98, 5.73], "O31": [11.71, 1.29, 11.48], "O32": [6.52, 8.1, 10.41], "O33": [8.93, 1.25, 0.52], "O34": [4.67, 2.24, 2.72], "O35": [6.33, 2.94, 8.44], "O36": [5.36, 6.6, 2.75], "O37": [9.65, 4.29, 3.81], "O38": [0.66, 7.75, 0.39], "O39": [8.67, 1.97, 4.79], "O40": [6.57, 4.82, 10.17], "O41": [9.39, 6.57, 8.12], "O42": [7.19, 5.27, 7.56], "O43": [3.96, 11.08, 2.03], "O44": [6.07, 8.76, 1.37], "O45": [10.72, 8.95, 6.55], "O46": [6.19, 0.11, 3.42], "O47": [8.95, 7.99, 0.44], "O48": [11.11, 3.14, 2.02], "O49": [4.96, 9.07, 8.33], "O50": [9.83, 3.55, 6.44], "O51": [6.29, 0.99, 0.99], "O52": [2.81, 6.11, 7.8], "O53": [3.79, 3.86, 7.25], "O54": [8.78, 3.76, 8.95], "O55": [-0.03, 10.13, 4.14], "O56": [10.63, 6.48, 5.3], "O57": [3.46, 11.07, 7.55], "O58": [10.29, 10.28, -0.01], "O59": [2.61, 8.63, 7.2], "O60": [1.62, 1.22, 9.22], "O61": [2.36, 2.65, 11.34], "O62": [7.38, 11.01, 5.55], "O63": [10.97, 2.32, 8.45], "O64": [6.02, 0.39, 7.92], "O65": [7.38, 1.24, 10.1], "O66": [10.99, 6.29, 10.4], "O67": [3.18, 8.76, 0.27], "O68": [9.99, 0.11, 6.04], "O69": [4.81, 6.0, 0.34], "Si70": [4.82, 0.29, 6.83], "Si71": [9.46, 7.47, 1.89], "Si72": [10.55, 7.19, 9.12], "Si73": [10.32, 9.93, 5.36], "Si74": [7.99, 6.66, 7.31], "Si75": [7.72, 0.6, 11.55], "Si76": [11.48, 6.28, 0.26], "Si77": [3.31, 2.71, 6.21], "Si78": [10.71, 4.64, 2.61], "Si79": [1.83, 5.39, 1.9], "Si80": [1.97, 8.3, 1.23], "Si81": [9.33, 9.21, 11.08], "Si82": [0.55, 5.83, 4.74], "Si83": [7.03, 1.47, 8.54], "Si84": [4.16, 6.0, 1.83], "Si85": [5.09, 5.49, 10.39], "Si86": [9.56, 2.81, 7.87], "Si87": [7.22, 4.23, 8.8], "Si88": [0.19, 1.89, 2.67], "Si89": [10.39, 0.54, 0.69], "Si90": [3.44, 9.58, 8.15], "Si91": [3.52, 10.02, 10.98], "Si92": [2.18, 4.1, 10.68], "Si93": [6.43, 7.84, 2.67], "Si94": [6.4, 9.29, 11.47], "Si95": [2.42, 0.09, 1.76], "Si96": [11.45, 9.98, 2.73], "Si97": [1.88, 7.21, 7.16], "Si98": [5.89, 7.92, 8.93], "Si99": [1.03, 2.44, 8.3], "Si100": [5.31, 0.81, 2.28], "Si101": [11.34, 7.48, 6.39], "Si102": [2.99, 4.64, 8.42], "Si103": [8.55, 0.85, 5.99], "Si104": [1.13, 3.0, 5.26], "Si105": [1.7, 1.26, 10.84], "Si106": [8.04, 8.01, 4.49], "Si107": [6.23, 10.35, 4.61], "Si108": [3.19, 2.88, 2.95], "Si109": [9.87, 3.07, 4.88], "Si110": [9.87, 8.58, 9.67]}}, "gap_in_hse06_ev": 5.95, "gap_in_r2scan_ev": 4.99, "levels": [{"charges": "+2/+1", "above_valence_edge_in_hse06_ev": 0.62, "below_conduction_edge_in_hse06_ev": 5.32, "above_valence_edge_in_r2scan_ev": -0.11}, {"charges": "+1/0", "above_valence_edge_in_hse06_ev": 2.15, "below_conduction_edge_in_hse06_ev": 3.8, "above_valence_edge_in_r2scan_ev": 1.52}, {"charges": "0/−1", "above_valence_edge_in_hse06_ev": 3.82, "below_conduction_edge_in_hse06_ev": 2.13, "above_valence_edge_in_r2scan_ev": 2.95}, {"charges": "−1/−2", "above_valence_edge_in_hse06_ev": 4.76, "below_conduction_edge_in_hse06_ev": 1.19, "above_valence_edge_in_r2scan_ev": 4.07}], "vertical_levels": [{"from_charge": "+2", "to_charge": "+1", "above_valence_edge_in_hse06_ev": 2.28, "below_conduction_edge_in_hse06_ev": 3.67}, {"from_charge": "+1", "to_charge": "+2", "above_valence_edge_in_hse06_ev": -0.79, "below_conduction_edge_in_hse06_ev": 6.74, "notes_on_hse06": ["Here it lies within the valence band."]}, {"from_charge": "+1", "to_charge": "0", "above_valence_edge_in_hse06_ev": 3.54, "below_conduction_edge_in_hse06_ev": 2.41}, {"from_charge": "0", "to_charge": "+1", "above_valence_edge_in_hse06_ev": 0.79, "below_conduction_edge_in_hse06_ev": 5.16}, {"from_charge": "0", "to_charge": "−1", "above_valence_edge_in_hse06_ev": 5.57, "below_conduction_edge_in_hse06_ev": 0.38}, {"from_charge": "−1", "to_charge": "0", "above_valence_edge_in_hse06_ev": 2.19, "below_conduction_edge_in_hse06_ev": 3.76}, {"from_charge": "−1", "to_charge": "−2", "above_valence_edge_in_hse06_ev": 5.69, "below_conduction_edge_in_hse06_ev": 0.26}, {"from_charge": "−2", "to_charge": "−1", "above_valence_edge_in_hse06_ev": 3.93, "below_conduction_edge_in_hse06_ev": 2.01}], "u_by_charge_in_hse06_ev": {"+1": 1.53, "0": 1.67, "−1": 0.94}, "states_in_hse06": [{"charge": "+2", "unpaired_electrons": 0, "carriers": "on or beside the defect", "lowest_of_the_charges_tried_at_fermi_levels": "below 0.62 eV", "formation_energy_in_r2scan_ev": 6.08, "correction_included_in_hse06_ev": 1.61, "bonds_of_the_added_Si": "O at 1.75, Si at 2.31, Si at 2.36 Å", "new_bonds_between_anions": ["O25–Si110 at 1.75 Å"], "other_minima": [{"uncorrected_energy_over_this_in_hse06_ev": 0.08, "unpaired_electrons": 0}, {"uncorrected_energy_over_this_in_hse06_ev": 0.84, "unpaired_electrons": 2}], "unpaired_electrons_tried_in_either_method": [0, 2], "starts": {"HSE06": 3, "r²SCAN": 12}, "largest_force_ev_per_angstrom": 0.047, "relaxed_positions_of_atoms_that_moved_over_0.15_angstrom": {"N6": [0.51, 7.17, 7.69], "N12": [7.68, 10.35, 11.83], "N14": [1.54, 7.09, 5.4], "O21": [5.26, 6.63, 9.37], "O23": [9.17, 9.12, 4.78], "O25": [7.76, 7.73, 8.45], "O26": [3.04, 9.42, 9.54], "O32": [6.69, 8.35, 10.54], "O33": [8.9, 1.43, 0.54], "O34": [4.64, 2.26, 2.92], "O36": [5.37, 6.51, 2.88], "O40": [6.61, 4.73, 10.28], "O41": [9.68, 6.08, 7.87], "O42": [7.15, 5.29, 7.7], "O44": [5.91, 8.63, 1.48], "O45": [10.97, 9.04, 6.58], "O49": [5.3, 8.95, 8.21], "O51": [6.19, 1.34, 1.04], "O52": [3.01, 5.99, 7.71], "O53": [3.86, 3.69, 7.32], "O56": [10.75, 6.66, 5.24], "O57": [3.58, 10.94, 7.58], "O58": [10.16, 10.44, -0.08], "O59": [2.93, 8.47, 7.11], "O66": [11.13, 6.16, 10.34], "Si72": [10.81, 6.77, 8.88], "Si74": [8.21, 6.4, 7.3], "Si75": [7.63, 0.81, 11.69], "Si81": [9.04, 9.49, 11.39], "Si89": [10.35, 0.7, 0.67], "Si90": [3.7, 9.43, 8.09], "Si94": [6.27, 9.4, 11.72], "Si97": [2.13, 7.09, 7.02], "Si98": [6.1, 7.93, 9.12], "Si101": [11.59, 7.59, 6.29], "Si110": [9.1, 8.32, 9.4]}}, {"charge": "+1", "unpaired_electrons": 1, "carriers": "on or beside the defect", "lowest_of_the_charges_tried_at_fermi_levels": "above 0.62 eV and below 2.15 eV", "formation_energy_in_r2scan_ev": 5.97, "correction_included_in_hse06_ev": 0.45, "bonds_of_the_added_Si": "O at 1.91, Si at 2.32, Si at 2.37 Å", "new_bonds_between_anions": ["O25–Si110 at 1.91 Å"], "atoms_with_most_spin": [{"atom": "Si110", "spin": 0.71}], "unpaired_electrons_tried_in_either_method": [1, 3], "starts": {"HSE06": 1, "r²SCAN": 14}, "largest_force_ev_per_angstrom": 0.021, "relaxed_positions_of_atoms_that_moved_over_0.15_angstrom": {"N6": [0.52, 7.17, 7.68], "N12": [7.69, 10.29, 11.77], "N14": [1.58, 7.06, 5.41], "O21": [5.25, 6.6, 9.34], "O23": [9.19, 9.11, 4.84], "O25": [7.7, 7.75, 8.42], "O26": [3.02, 9.43, 9.56], "O28": [4.45, 1.59, 6.04], "O30": [8.04, 6.99, 5.88], "O32": [6.62, 8.27, 10.6], "O34": [4.64, 2.26, 2.9], "O36": [5.38, 6.51, 2.88], "O40": [6.6, 4.72, 10.3], "O41": [9.66, 6.14, 7.94], "O42": [7.16, 5.29, 7.72], "O44": [5.91, 8.66, 1.53], "O45": [11.12, 9.09, 6.53], "O49": [5.29, 8.96, 8.27], "O51": [6.2, 1.29, 1.05], "O52": [3.02, 5.95, 7.69], "O53": [3.85, 3.65, 7.33], "O55": [-0.06, 10.26, 4.07], "O56": [10.78, 6.68, 5.23], "O57": [3.58, 10.91, 7.59], "O58": [10.14, 10.37, -0.08], "O59": [2.95, 8.43, 7.14], "Si72": [10.77, 6.94, 8.9], "Si74": [8.19, 6.46, 7.37], "Si75": [7.63, 0.75, 11.68], "Si81": [9.04, 9.38, 11.28], "Si90": [3.71, 9.41, 8.13], "Si94": [6.27, 9.37, 11.73], "Si97": [2.14, 7.07, 7.03], "Si98": [6.13, 7.91, 9.13], "Si101": [11.63, 7.6, 6.29], "Si110": [9.21, 8.73, 9.06]}}, {"charge": "0", "unpaired_electrons": 0, "carriers": "on or beside the defect", "lowest_of_the_charges_tried_at_fermi_levels": "above 2.15 eV and below 3.82 eV", "formation_energy_in_r2scan_ev": 7.48, "bonds_of_the_added_Si": "Si at 2.33, Si at 2.40 Å", "other_minima": [{"uncorrected_energy_over_this_in_hse06_ev": 0.63, "unpaired_electrons": 2}], "unpaired_electrons_tried_in_either_method": [0, 2], "starts": {"HSE06": 2, "r²SCAN": 22}, "largest_force_ev_per_angstrom": 0.028, "relaxed_positions_of_atoms_that_moved_over_0.15_angstrom": {"N6": [0.47, 7.16, 7.69], "N12": [7.72, 10.24, 11.72], "N14": [1.58, 7.03, 5.43], "O21": [5.17, 6.61, 9.32], "O23": [9.2, 9.09, 4.86], "O25": [7.51, 7.74, 8.31], "O26": [2.95, 9.5, 9.58], "O28": [4.45, 1.58, 6.03], "O32": [6.57, 8.22, 10.59], "O34": [4.64, 2.26, 2.87], "O41": [9.59, 6.24, 8.02], "O44": [5.92, 8.67, 1.53], "O45": [11.24, 9.12, 6.46], "O49": [5.2, 8.99, 8.32], "O51": [6.21, 1.24, 1.04], "O52": [3.0, 5.94, 7.71], "O53": [3.84, 3.64, 7.33], "O55": [-0.09, 10.31, 4.03], "O56": [10.78, 6.66, 5.23], "O57": [3.53, 10.92, 7.56], "O59": [2.89, 8.44, 7.18], "Si72": [10.7, 7.1, 8.95], "Si74": [8.13, 6.51, 7.39], "Si75": [7.63, 0.69, 11.65], "Si81": [9.08, 9.31, 11.17], "Si90": [3.64, 9.43, 8.14], "Si94": [6.3, 9.34, 11.7], "Si97": [2.09, 7.06, 7.07], "Si98": [6.08, 7.9, 9.1], "Si101": [11.62, 7.58, 6.3], "Si110": [9.36, 9.1, 8.87]}}, {"charge": "−1", "unpaired_electrons": 1, "carriers": "on or beside the defect", "lowest_of_the_charges_tried_at_fermi_levels": "above 3.82 eV and below 4.76 eV", "formation_energy_in_r2scan_ev": 10.44, "correction_included_in_hse06_ev": 0.19, "bonds_of_the_added_Si": "Si at 2.26, Si at 2.30 Å", "atoms_with_most_spin": [{"atom": "Si110", "spin": 0.46}, {"atom": "Si72", "spin": 0.28, "from_the_added_atom_angstrom": 2.3, "bonds": "O at 1.63, N at 1.71, Si at 2.26 Å"}], "unpaired_electrons_tried_in_either_method": [1], "starts": {"HSE06": 1, "r²SCAN": 18}, "largest_force_ev_per_angstrom": 0.022, "relaxed_positions_of_atoms_that_moved_over_0.15_angstrom": {"N6": [0.31, 6.88, 7.63], "N8": [6.46, 8.81, 3.95], "N12": [7.79, 10.22, 11.56], "N14": [1.96, 6.78, 5.28], "N19": [8.04, 7.35, 2.73], "O21": [5.07, 6.68, 9.37], "O23": [9.04, 8.99, 4.72], "O25": [6.96, 7.71, 7.66], "O29": [4.95, 10.53, 5.46], "O30": [7.68, 6.74, 5.37], "O32": [6.67, 8.44, 10.09], "O41": [9.29, 6.57, 7.39], "O42": [7.06, 5.14, 7.46], "O44": [5.91, 8.58, 1.14], "O45": [10.7, 8.73, 6.58], "O49": [4.81, 8.94, 8.12], "O51": [6.22, 1.2, 0.94], "O52": [2.83, 6.26, 7.92], "O56": [10.83, 6.49, 5.22], "O58": [10.21, 10.3, 0.3], "O59": [2.32, 8.67, 7.16], "O66": [11.28, 6.34, 10.43], "O68": [9.96, -0.08, 6.06], "O69": [4.89, 5.88, 0.4], "Si72": [11.24, 7.49, 9.28], "Si73": [10.31, 9.72, 5.4], "Si74": [7.75, 6.51, 6.96], "Si81": [9.26, 9.34, 11.14], "Si82": [0.75, 5.84, 4.75], "Si90": [3.3, 9.52, 8.04], "Si93": [6.37, 7.85, 2.5], "Si97": [1.9, 7.11, 6.88], "Si101": [10.67, 7.11, 6.7], "Si106": [7.91, 7.95, 4.33], "Si110": [10.35, 9.56, 9.12]}}, {"charge": "−2", "unpaired_electrons": 0, "lowest_of_the_charges_tried_at_fermi_levels": "above 4.76 eV", "formation_energy_in_r2scan_ev": 14.5, "correction_included_in_hse06_ev": 1.09, "bonds_of_the_added_Si": "Si at 2.18, Si at 2.24 Å", "unpaired_electrons_tried_in_either_method": [0], "starts": {"HSE06": 1, "r²SCAN": 8}, "largest_force_ev_per_angstrom": 0.034, "relaxed_positions_of_atoms_that_moved_over_0.15_angstrom": {"N6": [0.3, 6.87, 7.67], "N8": [6.46, 8.82, 3.94], "N12": [7.79, 10.21, 11.58], "N14": [1.97, 6.76, 5.31], "N19": [8.04, 7.34, 2.75], "O21": [5.07, 6.66, 9.36], "O23": [9.03, 8.95, 4.8], "O25": [6.95, 7.67, 7.67], "O29": [4.95, 10.53, 5.44], "O30": [7.57, 6.72, 5.35], "O32": [6.63, 8.42, 10.11], "O38": [0.68, 7.75, 0.56], "O41": [9.27, 6.5, 7.27], "O42": [7.04, 5.11, 7.45], "O44": [5.9, 8.57, 1.15], "O45": [10.88, 8.7, 6.48], "O49": [4.81, 8.93, 8.12], "O51": [6.22, 1.21, 0.93], "O52": [2.84, 6.26, 7.94], "O56": [10.83, 6.46, 5.23], "O58": [10.19, 10.28, 0.38], "O59": [2.32, 8.66, 7.17], "O66": [11.24, 6.36, 10.44], "O68": [9.96, -0.11, 6.07], "O69": [4.89, 5.88, 0.4], "Si72": [11.17, 7.59, 9.3], "Si73": [10.33, 9.7, 5.4], "Si74": [7.72, 6.48, 6.94], "Si82": [0.75, 5.84, 4.77], "Si90": [3.3, 9.52, 8.04], "Si93": [6.38, 7.84, 2.5], "Si97": [1.87, 7.11, 6.92], "Si101": [10.68, 7.11, 6.72], "Si106": [7.9, 7.94, 4.35], "Si110": [9.99, 9.39, 8.99]}}], "notes_on_the_results": {"warnings": ["HSE06 often shares a hole between two O in silica, as at five of our six sites of Al there, where spin resonance finds it on one."]}}